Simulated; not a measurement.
{"formula": "FePtAu2", "space_group": "P4mm", "property": "Mössbauer parameters", "of": {"nucleus": "197Au"}, "method": {"name": "r²SCAN", "program": "dft", "known_error": "Those of linear gold(I) were 11 to 38% too small, and those of square-planar gold(III) up to 1.9 mm/s off, most of all where the measured one is near zero. These runs use the DFT code's usual PAW data, as the ground state did."}, "notes": ["The hyperfine field rests on the calculated magnetic order, leaves out its orbital and dipolar parts, which can be as large, and isn't given as a value. It has hardly been tested at this nucleus, and may be several times off.", "Spin–orbit coupling is left out, which can move the gradients at and beside Pt and Au. In our tests it moved some heavy elements' by next to nothing, and Bi's in Bi₂Se₃ by over half.", "The gradients are those of the magnetic state, whose order, uneven filling of the orbitals or slight distortion can give a site a gradient or an asymmetry that the structure's symmetry forbids.", "The remaining notes are on the crystal's structure and ground state.", "r²SCAN puts the magnetic metals Cr, Fe and Co too low in energy beside many of their compounds, so one that has been made can seem unstable, most of all where that element is among its competing phases.", "r²SCAN can give a metal moments that are too large, or that the real one lacks, and can choose the wrong order."], "structure": {"cell": {"a": 2.817, "c": 7.94}, "sites": [["Fe", "1a", 0, 0, 0], ["Pt", "1b", 0.5, 0.5, 0.2145], ["Au", "1a", 0, 0, 0.4826], ["Au", "1b", 0.5, 0.5, 0.7606]], "relaxed_in": "r²SCAN", "starting_structure": "a calculated one from the Alexandria database"}, "values": {"sites": {"Au1": {"isomer_shift_mm_per_s": null, "quadrupole_splitting_mm_per_s": 0.44, "Vzz_1e21_V_per_m2": 4.19, "asymmetry": 0, "Vzz_axis": "along c", "contact_hyperfine_field_T": null}, "Au2": {"isomer_shift_mm_per_s": null, "quadrupole_splitting_mm_per_s": 0.34, "Vzz_1e21_V_per_m2": 3.21, "asymmetry": 0, "Vzz_axis": "along c", "contact_hyperfine_field_T": null}}}, "ground_state": {"method": "r²SCAN", "program": "dft", "energy_above_hull_meV_per_atom": 87, "magnetic_order": "ferromagnetic"}, "notes_on_the_results": {"notes": ["The parameters are for atoms at rest. Velocities are for the γ ray of 77.3 keV. The splitting has the sign of eQVzz, for the ground level's tabulated quadrupole moment Q of +547 mb (Stone, IAEA, INDC(NDS)-0833, 2021). A site's number counts its element's sites in the structure's order.", "At Au1 the isomer shift comes out as −0.25 mm/s.", "At Au1 the calculation gives a contact hyperfine field of −76.3 T, counted as positive along the crystal's net spin moment.", "At Au2 the isomer shift comes out as +1.30 mm/s.", "At Au2 the calculation gives a contact hyperfine field of −131.9 T, counted as positive along the crystal's net spin moment.", "By Löwdin's projections in the DFT code, Au1's d orbitals hold 9.76 electrons, and dxy + dx²−y² − (dxz + dyz)/2 − dz² is 0.00, with z along the axis of Vzz; Au2's d orbitals hold 9.72 electrons, and dxy + dx²−y² − (dxz + dyz)/2 − dz² is 0.00, with z along the axis of Vzz. These counts move charge from anions to cations, so they compare only between sites with like neighbours, and to about 0.03 electron. A positive imbalance makes Vzz more positive, but uneven p orbitals, which aren't counted, often outweigh it.", "The isomer shift is against a source in Pt, from the density at the nucleus by a straight line that is fitted to the measured shifts of 12 sites. It misses those by nearly a fifth of their range, so the shift isn't given as a value."]}, "run_times": {"this_property": ["r²SCAN single point with electric field gradients (4 atoms, 15,680 k-points, spin-polarised): 3.1 min on 16 vCPUs (Intel Xeon).", "r²SCAN single point with electric field gradients on a coarser k-mesh as a check (4 atoms, 6,174 k-points, spin-polarised): 4.7 min on 4 vCPUs (Intel Xeon).", "r²SCAN single point (4 atoms, 4,624 k-points, spin-polarised): 57 s on 16 vCPUs (Intel Xeon).", "Together these used 83 vCPU-minutes."]}}